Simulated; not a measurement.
{"formula": "Gd3MgAlS7", "space_group": "P6_3", "property": "electronic permittivity and Born charges", "method": {"name": "HSE06 perturbation theory, with the ions held, on the structure from r²SCAN, in its magnetic order and averaged over that order's domains", "program": "dft", "known_error": "In our tests of HSE06 on 15 magnetic insulators, beside four in which it gave no value or didn't finish, the electronic permittivity was typically 6% from the measured one, and no crystal's mean error was much over 10%, except in two compounds of Eu, whose values were 20 and 51% too high."}, "notes": ["The indices and the reflectance, at normal incidence, hold well below the gap and above the vibrations, and the polarisability is by Clausius and Mossotti's relation. A single permittivity is a mean over directions, and the single index and the reflectance follow from the mean electronic permittivity. The principal indices are listed lowest first, and the birefringence is their spread.", "Tensors have x along a and y in the plane of a and b, and a Born tensor is that of the atom at its site's listed position, with a row for each direction of the field. An element's sites are numbered in the structure's order.", "The structure's stability wasn't tested in HSE06.", "The remaining notes are on the crystal's structure and ground state.", "The gap in r²SCAN is typically 20 to 30% too narrow, by our tests.", "r²SCAN can choose the wrong magnetic order, or give one to a crystal that really has none."], "caution": "The crystal's structure or ground state is in some doubt; see the notes after the results.", "values": {"electronic_permittivity": 5.95, "refractive_index": 2.44, "principal_refractive_indices": [2.434, 2.442, 2.442], "birefringence": 0.009, "reflectance_below_the_gap": 0.175, "electronic_polarisability_Å3_per_formula_unit": 38.0, "electronic_permittivity_tensor": [[5.96, 0, 0], [0, 5.96, 0], [0, 0, 5.92]], "born_charges_e": [{"site": "Gd", "mean": 4.02, "tensor": [[3.64, -0.07, 0.18], [0.01, 4.66, 0.47], [0.19, 0.07, 3.76]]}, {"site": "Mg", "mean": 2.08, "tensor": [[1.95, 0, 0], [0, 1.95, 0], [0, 0, 2.34]]}, {"site": "Al", "mean": 2.6, "tensor": [[2.38, 0.04, 0], [-0.04, 2.38, 0], [0, 0, 3.05]]}, {"site": "S1", "mean": -2.32, "tensor": [[-2.14, -0.03, 0], [0.03, -2.14, 0], [0, 0, -2.66]]}, {"site": "S2", "mean": -2.27, "tensor": [[-2.49, 0.17, 0.23], [0.18, -2.3, -0.13], [0.38, -0.13, -2.02]]}, {"site": "S3", "mean": -2.54, "tensor": [[-2.83, -0.07, 0.15], [-0.15, -2.14, -0.47], [0.1, -0.29, -2.65]]}]}, "structure": {"cell": {"a": 9.78, "c": 6.171}, "sites": [["Gd", "6c", 0.1512, 0.38, 0], ["Mg", "2a", 0, 0, 0.3244], ["Al", "2b", "1/3", "2/3", 0.4231], ["S", "2b", "1/3", "2/3", 0.7852], ["S", "6c", 0.0946, 0.5734, 0.2696], ["S", "6c", 0.1024, 0.2413, 0.5843]], "relaxed_in": "r²SCAN", "starting_structure": "a calculated one from the Materials Project"}, "ground_state": {"method": "r²SCAN", "program": "dft", "energy_above_hull_meV_per_atom": 10, "magnetic_order": "antiferromagnetic", "kind_of_order_is_decided_in_this_method": false}, "notes_on_the_results": {"notes": ["The remaining notes are on the crystal's structure and ground state.", "The magnetic order is undecided, since the lowest states are too close to rank with confidence."]}, "run_times": {"this_property": ["HSE06 single point (24 atoms, 12 k-points, spin-polarised): 83 s on 16 vCPUs (Intel Xeon).", "HSE06 DFPT permittivity and Born charges with their ground state (24 atoms, 12 k-points, further k-points of its own for the field's response, spin-polarised): 26 min on 32 vCPUs (Intel Xeon).", "Together these used 14 vCPU-hours."]}}